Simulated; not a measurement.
{"property": "hyperfine couplings of a paramagnetic defect, as ESR and ENDOR would see them", "host": "wurtzite GaN", "formula": "GaN", "defect": "Cd on a site of Ga next to an interstitial Ga", "symbol": "Cd_Ga–Ga_i", "charge": 1, "spin_S": "1/2", "method": "Every coupling is calculated by DFT, and not measured, in the plane-wave PAW program VASP 6.6.1 (a patched build), with the tensors as in Szász, Hornos, Marsman and Gali (Phys. Rev. B 88, 075202). Each is under its method's name: the screened hybrid HSE06; DD-PBE0, an unscreened hybrid with a share of 1/ε∞ = 0.184 of exact exchange (with ε∞ from r²SCAN in our DFT code); the meta-GGA r²SCAN; or the GGA PBEsol. With less exact exchange a trapped carrier tends to spread further. The cell has 156 sites, on r²SCAN's lattice from our DFT code, with one mean-value k-point, a cutoff of 405 eV and the PAW files Cd_GW, Ga_d_GW and N. The starting structure and the spin came from an earlier search over sites, shapes and spins, in r²SCAN and HSE06 in our DFT code. HSE06 relaxed it at that spin, aiming at forces under 0.05 eV/Å. Each method was then made self-consistent at that one structure and spin, from HSE06's orbitals. To show the one k-point's error, which is probably smaller in the hybrids, PBEsol was also run on a 2×2×2 Monkhorst–Pack mesh. The contact term includes VASP's perturbative term for the core's polarisation at N, which VASP finds with a GGA's potential in every method. It leaves out the frozen core's polarisation at Cd and Ga. The calculation is scalar-relativistic, with no spin–orbit coupling, and so has no g shift and no orbital term. It has no vibrations either. Nuclear spins, moments and abundances are from EasySpin's table, after Stone (IAEA INDC(NDS)-0658 and 0650).", "lab_check": "For nuclei other than transition-metal guests' own, the method passed its check against 73 measured couplings of 45 centres: HSE06's median error in a coupling's size was 7%, with 65 within 30%. DD-PBE0's was 7%, r²SCAN's 10% and PBEsol's 19%. HSE06's median error in 16 measured quadrupole couplings' sizes was 8%, and 58 of 71 centres had the point group of their source's model. Signs weren't checked, and many of the measured values were read from abstracts or from others' tables. Another 8 measured centres have no finished calculation.", "known_error": "In tests in HSE06 on a few centres, the largest coupling of the atom with the most spin changed by up to 7% in a cell twice as large (5 centres, in SiC, AlN, Si₃N₄ and HfO₂), by up to 3% with a higher cutoff and finer grids (9 centres), and by under 1% when relaxed further (10). In the first two of those tests, weaker couplings changed by up to 11% and 6%. All of those were at the Γ point. For five more centres in smaller cells of InGaZnO₄, In₂O₃ and ZnO, three of them at a mean-value point, the higher cutoff and finer grids changed none by over 4%. In narrower gaps the spin reaches further, and the errors are larger: for Se⁺ in Si, in PBEsol, 512 sites on a mesh changed the nearest Si's coupling by about 20%, and a weaker one by over a factor of two. Each PAW file was tested on a few small radicals or free ions, against all-electron X2C in PySCF in the same functional, with the coupling's operator by our own code. Each isotope below has VASP's error in a for the worst test with s-like spin, and for the worst with pure p or d spin, whose a comes from polarisation alone, where there was such a test. Those errors are percentages of the all-electron HSE06 value, and a positive one lies on the side away from zero. With p or d spin, much of r²SCAN's and PBEsol's difference from HSE06 in a is this error in the core's treatment, so b and the atoms' spins compare the functionals more fairly. The field gradients weren't tested in that way. Quadrupole couplings of B, Zn, Ga, Ge and In may be somewhat off. Searching 61 defects again, with three times the random moves, found a lower state at 7 of their 183 stable charges (4%).", "definitions": "Couplings are for H = S·A·I, with the state's whole spin S, and include the sign of the isotope's magnetic moment. The isotropic part a is the contact term. The axial part b is half of the dipolar principal value of largest size, so an axial tensor has a + 2b along its axis and a − b across it. At g = 2, 28.0 MHz splits a line by 1 mT. Vzz is the electric field gradient's principal value of largest size, and η is |Vxx − Vyy|/|Vzz|. In the methods other than HSE06, b and Vzz are from the principal values whose axes lie nearest to HSE06's. An atom's spin is the net spin, in electrons, of all the space that is nearer to it than to any other atom, so a vacancy's is shared among its neighbours. The parts by angular momentum are those within its PAW sphere, which misses much of a diffuse orbital and can take in some of a neighbour's. Places are in Å from the defect's middle. They and the axes are in the Cartesian frame of the primitive cell below. A small v is a vacancy.", "notes": ["In the search this charge was never the lowest, at any Fermi level in the gap, so it would be seen only out of equilibrium, as after light or irradiation.", "The a of Cd is rough here, as it leaves out the core's polarisation. VASP's term for that is 22% of it in HSE06, 45% of it in DD-PBE0, 24% of it in r²SCAN and 16% of it in PBEsol."], "structure_in_HSE06": {"in_words": "One Ga lies between the sites, with 3 N at 1.93 to 2.02 Å, 1 Cd at 2.43 Å and 5 Ga at 2.46 to 2.60 Å. One Cd lies 0.38 Å from a 4-fold site of Ga, with 4 N at 2.05 to 2.59 Å and 1 Ga at 2.43 Å. Those two atoms are 2.43 Å apart.", "atoms_as_element_x_y_z_spin": ["Ga -0.82 -0.47 0.77 0.33", "Cd 0.82 0.47 -0.77 0.02", "N 0.59 0.34 1.81 0.08", "N -2.49 0.35 1.55 0.06", "N -0.94 -2.33 1.55 0.06", "N 2.56 1.47 -1.20 0.00", "N 0.67 -1.70 -1.18 0.11", "N -1.14 1.42 -1.18 0.11", "Ga -2.65 0.41 -0.61 0.01", "Ga -0.97 -2.50 -0.61 0.01", "Ga -0.96 1.47 2.37 0.00", "Ga 0.79 -1.56 2.37 0.00", "Ga -2.65 -1.53 2.28 0.00"]}, "spin_on_all_atoms_by_element": {"HSE06": {"Cd": 0.02, "Ga": 0.42, "N": 0.56}, "DD-PBE0": {"Cd": 0.02, "Ga": 0.41, "N": 0.57}, "r²SCAN": {"Cd": 0.02, "Ga": 0.41, "N": 0.58}, "PBEsol": {"Cd": 0.02, "Ga": 0.39, "N": 0.59}, "PBEsol on the mesh": {"Cd": 0.02, "Ga": 0.39, "N": 0.59}}, "isotopes": {"⁶⁹Ga": {"I": "3/2", "γ/2π_MHz/T": 10.248, "Q_barn": 0.171, "natural_abundance_percent": 60.108, "tests_on_radicals": {"with s-like spin": {"all_electron_a_in_HSE06_MHz": 1783, "VASP's_error_percent": {"HSE06": -1, "r²SCAN": -3, "PBEsol": 0}}, "with pure p spin": {"all_electron_a_in_HSE06_MHz": -310, "VASP's_error_percent": {"HSE06": 22, "r²SCAN": 31, "PBEsol": 5}}, "VASP's_error_in_b_in_HSE06_percent": -2}}, "¹¹¹Cd": {"I": "1/2", "γ/2π_MHz/T": -9.069, "natural_abundance_percent": 12.8, "tests_on_radicals": {"with s-like spin": {"all_electron_a_in_HSE06_MHz": -3658, "VASP's_error_percent": {"HSE06": -2, "r²SCAN": -4, "PBEsol": 2}}, "VASP's_error_in_b_in_HSE06_percent": 3}}, "¹⁴N": {"I": "1", "γ/2π_MHz/T": 3.078, "Q_barn": 0.02044, "natural_abundance_percent": 99.632, "tests_on_radicals": {"with s-like spin": {"all_electron_a_in_HSE06_MHz": 127, "VASP's_error_percent": {"HSE06": 2, "r²SCAN": 13, "PBEsol": 5}}, "with pure p spin": {"all_electron_a_in_HSE06_MHz": 26.2, "VASP's_error_percent": {"HSE06": 6, "r²SCAN": 67, "PBEsol": 22}}, "VASP's_error_in_b_in_HSE06_percent": 3}}}, "about_the_shells": "No symmetry was imposed on the runs. The approximate point group has those of the crystal's operations that keep the nearby atoms within 0.07 Å (0.2 Å in a flexible network, if its bonds match), and the main spins and their couplings within 15%, in HSE06 or on a mesh if one was run. Spins and tensors are averaged over it, since the supercell and its k-point often have less symmetry than the defect. Where they split like nuclei by more than that, the group found is too low. A shell is the nuclei of one element that lie about as far from the defect's middle and whose principal values match within about 5% of the largest, by symmetry or by chance. Its values are their mean, and its place, neighbours and axis are those of one of them. Only the defect's own atoms, those with the most spin and the most strongly coupled are given, and none that lies nearly as close to the defect's image in the next cell. The values are for one frozen structure, whose spin can be gathered on fewer atoms than ESR finds. A real centre that hops or tunnels between like distortions shows their average, and one on another of the host's sites may differ.", "approximate_point_group": "Cs", "shells": [{"nucleus": "⁶⁹Ga", "count": 1, "role": "the defect's own and the one with the most spin in HSE06", "place_Å": "-0.82 -0.47 0.77", "neighbours": "3 N at 1.93 to 2.02 Å, 1 Cd at 2.43 Å and 5 Ga at 2.46 to 2.60 Å", "spin_on_each_atom": {"HSE06": 0.33, "DD-PBE0": 0.317, "r²SCAN": 0.313, "PBEsol": 0.268, "PBEsol on the mesh": 0.267}, "spin_in_its_sphere_in_HSE06": {"s": 0.206, "p": 0.103}, "isotropic_a_MHz": {"HSE06": 4251, "DD-PBE0": 4135, "r²SCAN": 4005, "PBEsol": 3610, "PBEsol on the mesh": 3605}, "axial_b_MHz": {"HSE06": 63.7, "DD-PBE0": 60.0, "r²SCAN": 60.3, "PBEsol": 46.5, "PBEsol on the mesh": 46.3}, "principal_values_in_HSE06_MHz": [4378, 4187, 4187], "axis_of_b_in_HSE06": "0.11 0.06 0.99", "quadrupole_coupling_eQVzz/h_MHz": {"HSE06": -21.4, "DD-PBE0": -20.5, "r²SCAN": -20.5, "PBEsol": -17.8, "PBEsol on the mesh": -17.9}, "η_in_HSE06": 0.7}, {"nucleus": "¹¹¹Cd", "count": 1, "role": "the defect's own", "place_Å": "0.82 0.47 -0.77", "from_the_nearest_atom_with_the_most_spin_Å": 2.43, "neighbours": "3 N at 2.05 to 2.21 Å and 1 Ga at 2.43 Å", "spin_on_each_atom": {"HSE06": 0.018, "DD-PBE0": 0.019, "r²SCAN": 0.018, "PBEsol": 0.021, "PBEsol on the mesh": 0.021}, "spin_in_its_sphere_in_HSE06": {"s": -0.001, "p": -0.002, "d": 0.016, "f": 0.006}, "isotropic_a_MHz": {"HSE06": 22.3, "DD-PBE0": 10.8, "r²SCAN": 20.5, "PBEsol": -28.4, "PBEsol on the mesh": -28.5}, "axial_b_MHz": {"HSE06": -13.4, "DD-PBE0": -12.8, "r²SCAN": -11.8, "PBEsol": -10.3, "PBEsol on the mesh": -10.4}, "principal_values_in_HSE06_MHz": [35.8, 35.6, -4.54], "axis_of_b_in_HSE06": "-0.61 -0.35 0.71"}, {"nucleus": "¹⁴N", "count": 2, "place_Å": "-1.14 1.42 -1.18", "from_the_nearest_atom_with_the_most_spin_Å": 2.73, "neighbours": "3 Ga at 1.90 to 1.92 Å and 1 Cd at 2.21 Å", "spin_on_each_atom": {"HSE06": 0.105, "DD-PBE0": 0.104, "r²SCAN": 0.104, "PBEsol": 0.096, "PBEsol on the mesh": 0.094}, "spin_in_its_sphere_in_HSE06": {"s": 0.014, "p": 0.069}, "isotropic_a_MHz": {"HSE06": 40.9, "DD-PBE0": 39.6, "r²SCAN": 41.1, "PBEsol": 34.7, "PBEsol on the mesh": 34.4}, "core's_part_of_a_in_HSE06_MHz": -4.58, "axial_b_MHz": {"HSE06": 5.16, "DD-PBE0": 5.06, "r²SCAN": 5.11, "PBEsol": 4.44, "PBEsol on the mesh": 4.34}, "principal_values_in_HSE06_MHz": [51.2, 35.7, 35.7], "axis_of_b_in_HSE06": "-0.35 0.74 -0.57", "quadrupole_coupling_eQVzz/h_MHz": {"HSE06": -0.78, "DD-PBE0": -0.77, "r²SCAN": -0.77, "PBEsol": -0.64, "PBEsol on the mesh": -0.63}, "η_in_HSE06": 0.4}, {"nucleus": "¹⁴N", "count": 2, "place_Å": "-2.49 0.35 1.55", "from_the_nearest_atom_with_the_most_spin_Å": 2.02, "neighbours": "5 Ga at 2.00 to 2.17 Å", "spin_on_each_atom": {"HSE06": 0.061, "DD-PBE0": 0.061, "r²SCAN": 0.061, "PBEsol": 0.059, "PBEsol on the mesh": 0.059}, "spin_in_its_sphere_in_HSE06": {"s": 0.011, "p": 0.036}, "isotropic_a_MHz": {"HSE06": 34.2, "DD-PBE0": 34.9, "r²SCAN": 35.5, "PBEsol": 36.3, "PBEsol on the mesh": 36.8}, "core's_part_of_a_in_HSE06_MHz": -2.15, "axial_b_MHz": {"HSE06": 2.8, "DD-PBE0": 2.78, "r²SCAN": 2.76, "PBEsol": 2.47, "PBEsol on the mesh": 2.44}, "principal_values_in_HSE06_MHz": [39.8, 31.5, 31.4], "axis_of_b_in_HSE06": "-0.56 0.27 0.79", "quadrupole_coupling_eQVzz/h_MHz": {"HSE06": 0.7, "DD-PBE0": 0.7, "r²SCAN": 0.7, "PBEsol": 0.7, "PBEsol on the mesh": 0.71}, "η_in_HSE06": 0.32}, {"nucleus": "¹⁴N", "count": 1, "place_Å": "0.59 0.34 1.81", "from_the_nearest_atom_with_the_most_spin_Å": 1.93, "neighbours": "4 Ga at 1.93 to 1.99 Å", "spin_on_each_atom": {"HSE06": 0.08, "DD-PBE0": 0.08, "r²SCAN": 0.078, "PBEsol": 0.076, "PBEsol on the mesh": 0.078}, "spin_in_its_sphere_in_HSE06": {"s": 0.01, "p": 0.054}, "isotropic_a_MHz": {"HSE06": 29.4, "DD-PBE0": 29.6, "r²SCAN": 29.3, "PBEsol": 29.5, "PBEsol on the mesh": 29.8}, "core's_part_of_a_in_HSE06_MHz": -3.73, "axial_b_MHz": {"HSE06": 4.24, "DD-PBE0": 4.2, "r²SCAN": 4.14, "PBEsol": 3.71, "PBEsol on the mesh": 3.8}, "principal_values_in_HSE06_MHz": [37.9, 25.2, 25.2], "axis_of_b_in_HSE06": "0.30 0.17 0.94", "quadrupole_coupling_eQVzz/h_MHz": {"HSE06": -1.46, "DD-PBE0": -1.45, "r²SCAN": -1.45, "PBEsol": -1.33, "PBEsol on the mesh": -1.32}, "η_in_HSE06": 0.38}, {"nucleus": "¹⁴N", "count": 1, "place_Å": "-2.59 -1.49 -1.13", "from_the_nearest_atom_with_the_most_spin_Å": 2.79, "neighbours": "4 Ga at 1.94 to 1.97 Å", "spin_on_each_atom": {"HSE06": 0.065, "DD-PBE0": 0.064, "r²SCAN": 0.065, "PBEsol": 0.059, "PBEsol on the mesh": 0.06}, "spin_in_its_sphere_in_HSE06": {"s": 0.01, "p": 0.038}, "isotropic_a_MHz": {"HSE06": 29.0, "DD-PBE0": 28.5, "r²SCAN": 30.5, "PBEsol": 26.1, "PBEsol on the mesh": 26.5}, "core's_part_of_a_in_HSE06_MHz": -2.45, "axial_b_MHz": {"HSE06": 3.01, "DD-PBE0": 2.94, "r²SCAN": 3.01, "PBEsol": 2.52, "PBEsol on the mesh": 2.62}, "principal_values_in_HSE06_MHz": [35.0, 26.0, 26.0], "axis_of_b_in_HSE06": "0.70 0.41 0.58", "quadrupole_coupling_eQVzz/h_MHz": {"HSE06": 0.63, "DD-PBE0": 0.62, "r²SCAN": 0.63, "PBEsol": 0.58, "PBEsol on the mesh": 0.56}, "η_in_HSE06": 0.56}, {"nucleus": "¹⁴N", "count": 2, "place_Å": "-0.94 -4.21 4.09", "from_the_nearest_atom_with_the_most_spin_Å": 5.01, "neighbours": "4 Ga at 1.94 to 1.95 Å", "spin_on_each_atom": {"HSE06": 0.009, "DD-PBE0": 0.009, "r²SCAN": 0.01, "PBEsol": 0.011, "PBEsol on the mesh": 0.011}, "spin_in_its_sphere_in_HSE06": {"s": 0.001, "p": 0.005}, "isotropic_a_MHz": {"HSE06": 4.16, "DD-PBE0": 4.44, "r²SCAN": 5.03, "PBEsol": 5.89, "PBEsol on the mesh": 6.04}, "core's_part_of_a_in_HSE06_MHz": -0.32, "axial_b_MHz": {"HSE06": 0.41, "DD-PBE0": 0.42, "r²SCAN": 0.45, "PBEsol": 0.46, "PBEsol on the mesh": 0.44}, "principal_values_in_HSE06_MHz": [4.97, 3.76, 3.76], "axis_of_b_in_HSE06": "0.01 -0.62 0.78", "quadrupole_coupling_eQVzz/h_MHz": {"HSE06": 0.22, "DD-PBE0": 0.22, "r²SCAN": 0.22, "PBEsol": 0.21, "PBEsol on the mesh": 0.21}, "η_in_HSE06": 0.41}, {"nucleus": "¹⁴N", "count": 1, "place_Å": "2.24 1.29 4.13", "from_the_nearest_atom_with_the_most_spin_Å": 4.88, "neighbours": "4 Ga at 1.94 to 1.95 Å", "spin_on_each_atom": {"HSE06": 0.007, "DD-PBE0": 0.008, "r²SCAN": 0.008, "PBEsol": 0.009, "PBEsol on the mesh": 0.009}, "spin_in_its_sphere_in_HSE06": {"s": 0.001, "p": 0.004}, "isotropic_a_MHz": {"HSE06": 3.71, "DD-PBE0": 3.97, "r²SCAN": 4.37, "PBEsol": 5.26, "PBEsol on the mesh": 5.06}, "core's_part_of_a_in_HSE06_MHz": -0.27, "axial_b_MHz": {"HSE06": 0.34, "DD-PBE0": 0.35, "r²SCAN": 0.36, "PBEsol": 0.35, "PBEsol on the mesh": 0.39}, "principal_values_in_HSE06_MHz": [4.39, 3.38, 3.37], "axis_of_b_in_HSE06": "0.54 0.31 0.78", "quadrupole_coupling_eQVzz/h_MHz": {"HSE06": 0.19, "DD-PBE0": 0.19, "r²SCAN": 0.19, "PBEsol": 0.17, "PBEsol on the mesh": 0.19}, "η_in_HSE06": 0.91}], "agreement_between_methods": {"about": "Each is against HSE06. The overlap is 1 − Σ|s − s′|/Σ(|s| + |s′|) over all atoms, and is 1 where their spins are the same. The counts and the mean are over the shells above that have a principal value of 5 MHz or more in HSE06, and the mean is of the changes' sizes, in the principal value whose axis lies nearest to that of HSE06's largest.", "DD-PBE0": {"overlap_of_the_atoms'_spins": 0.98, "shells_with_the_same_sign_of_a": "6 of 6", "same_strongest_shell": true, "mean_change_in_the_largest_principal_value_percent": 7}, "r²SCAN": {"overlap_of_the_atoms'_spins": 0.97, "shells_with_the_same_sign_of_a": "6 of 6", "same_strongest_shell": true, "mean_change_in_the_largest_principal_value_percent": 4}, "PBEsol": {"overlap_of_the_atoms'_spins": 0.91, "shells_with_the_same_sign_of_a": "5 of 6", "same_strongest_shell": true, "mean_change_in_the_largest_principal_value_percent": 34}}, "host_crystal": {"space_group": "P6_3mc", "primitive_cell_Å": ["3.1839 0.0000 0.0000", "-1.5920 2.7574 0.0000", "0.0000 0.0000 5.1846"], "supercell_matrix": [[3, -1, 1], [-2, -3, 2], [1, -2, -2]], "nearest_image_Å": 12.6}, "run_times": ["a rough start in PBEsol or PBEsol+U, an HSE06 relaxation, and the couplings in HSE06 and then in the three other methods, and in PBEsol on a mesh, in VASP (157 atoms): 11,803 s on 32 vCPUs (Intel Xeon)."]}